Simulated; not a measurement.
{"title": "Dissociative adsorption, on bare Si(100), with buckled dimers (p(2×2)): AlMe₃ monomer dissociates at its bond to Me", "sort": "dissociative adsorption", "process": "Steps of this sort occur in chemical vapour and atomic layer deposition. These molecules and this surface are one of many combinations that were calculated for comparison, and need not be a working process.", "equation": "AlMe₃ → AlMe₂* + Me*", "notation": "A star marks what is bound to the surface. Me is methyl. AlMe₃ arrives as a monomer. Such compounds can form dimers or chains, and the energies leave out what it takes to part those.", "surface": "bare Si(100), with buckled dimers (p(2×2))", "molecules": ["AlMe₃, trimethylaluminium (TMA)"], "series": [{"series": "on several surfaces: AlMe₃ monomer dissociates at its bond to Me", "what_changes": "the surface", "here": "bare Si(100), with buckled dimers (p(2×2))"}, {"series": "on bare Si(100), with buckled dimers (p(2×2)): MMe₃ dissociates at its bond to Me", "what_changes": "the central atom M", "here": "Al (monomer)"}, {"series": "on bare Si(100), with buckled dimers (p(2×2)): AlL₃ dissociates at its bond to L", "what_changes": "the ligand L", "here": "Me (monomer)"}, {"series": "on bare Si(100), with buckled dimers (p(2×2)): a precursor of Al dissociates at its bond to Me", "what_changes": "the rest of the precursor", "here": "AlMe₃ monomer"}, {"series": "on bare Si(100), with buckled dimers (p(2×2)): AlMe₃ monomer loses one Me after another, the first as it arrives from the gas", "what_changes": "the number of ligands already lost", "here": 0}], "method": {"slab": "The slab was cut from the bulk crystal, with 7 atomic layers and an H-capped back. The lowest 2 layers and their H are held. The cell has r²SCAN+rVV10's own lattice constants. The p(2×2) buckling stands in for the real face's closely related c(4×2). For this record DFT relaxed all but the 32 held atoms of the slab's 72 (Si₅₆H₁₆), in a periodic cell of 10.87 by 10.87 Å at 90° (1.18 nm²) that is 27.5 Å high. Any DFT that went into making the slab beforehand, as for its lattice constants, was done in our DFT code, another plane-wave PAW code.", "dft": "Plane-wave PAW DFT in VASP 6.6.1, with a cutoff of 500 eV, a 2×2 mesh of k-points shifted from Γ by 0.5 and 0.5 of a step, Gaussian smearing of 0.01 eV and a dipole correction. Each gas is one molecule in a box, at the same cutoff. The PAW datasets are VASP's Al, C_GW_new, H_GW and Si, whose projectors are applied in real space on slabs. Structures were converged on r²SCAN+rVV10's own forces, to 0.03 eV/Å unless a doubt says otherwise, by our optimiser, in which a learned potential only chooses the next point. Each energy is then a single point from a fresh start, with its total moment held at a whole number. Where a closed shell on a slab had orbitals that polarise easily, or a narrow gap, a start with opposed moments was tried too, and a triplet if that won, if the gap was narrow or, in r²SCAN+rVV10, if one atom had filled and empty levels close together. A molecule with a small gap was tried at other total moments. Other methods began from r²SCAN+rVV10's moments, and on a slab kept an open shell's total. The lowest state is given, and that search can miss a lower one. The values in HSE06-D3(BJ), rev-vdW-DF2 and RPBE are such single points on r²SCAN+rVV10's structures, and not those methods' own minima or saddles. RPBE has no dispersion term, so can put a state that dispersion binds, as it does a large adsorbed molecule, far too high. Short launches in RPBE start each run, seed its spins, and print the charges of r²SCAN+rVV10's orbitals, which they then hold still. Their energies and forces, of which VASP can warn, aren't used.", "search": "Paths were searched with the potential PET-MAD (PET-MAD-S 1.6, learned from r²SCAN without spin), with D3(BJ) added. From 8 choices of reacting atoms it relaxed 160 poses with the bonds half made, tried to climb from 32 of them to saddles, and drove the bonds from 20 other starts, and found 9 paths, repeats included. The choices were of these sorts: with the molecule's Al brought to a Si atom bonded to three Si, and its C to a Si atom bonded to three Si, across the bond between those; with the molecule's Al brought to a Si atom bonded to three Si, and its C to a Si atom bonded to three Si. A second learned potential made 89 further searches for saddles and relaxed 200 poses of the adsorbed gas. One of the lowest paths was then tried in DFT. A lower path, or another reaction altogether, may exist. Any barrier between the gas and the path's start wasn't searched for in DFT.", "zero_point_terms": "They are harmonic, from the vibrations of 19 atoms at and around the reacting bonds, with all the others held. Each is for r²SCAN+rVV10's own states, and needn't suit a method whose value is between others. DFT's are from central differences of 0.03 Å, which soften the turning of an X–H, so that a free H₂'s or HF's reads up to about 200i cm⁻¹. "}, "known_errors": ["This sort of step missed our check against measurements. Against 2 measured activation energies of water's and methanol's sticking on Si(001), with zero-point terms added, r²SCAN+rVV10 was off by 0.45 eV on average (123% of their mean size), and too low in each. On the same structures the error was 0.27 eV (74%) in HSE06-D3(BJ), 0.33 eV (92%) in rev-vdW-DF2, 0.15 eV (40%) in RPBE. An apparent activation energy of sticking is only a rough measure of the saddle's energy from the gas. No precursor was checked. These checks, and any counts of repeated searches, are from calculations in our DFT code, another code. On our DFT code's structures for 81 cases, VASP's barriers and energies differed from that code's by a mean 0.016 eV in r²SCAN+rVV10 (1.4% of their mean size), by 0.009 eV or less in HSE06-D3(BJ) and RPBE (under 1%), and by 0.031 eV in rev-vdW-DF2 (3%). In the 38 quickest of 64 cases that were repeated whole, r²SCAN+rVV10's values differed by a median 0.013 eV (1%). But three of those searches ended with another path or site, and had values up to fourfold, or 1.5 eV, apart.", "In 97 random steps of this kind, searched with one potential, a second search with twice the tries found a path more than 0.1 eV lower, or one with no barrier, in 16, where barriers averaged 0.9 eV. Three slower ones hadn't ended, and neither search can find a mechanism that wasn't among its routes.", "In our DFT code, a finer k-mesh moved barriers and reaction energies by under 0.01 eV on average (under 1%), and by 0.17 eV at most.", "Energies are electronic ones, extrapolated to no smearing, with no zero-point, thermal or entropy terms and no spin–orbit coupling. They hold for this slab and coverage, and the slab's size wasn't varied for this case."], "reacting_bonds": {"site_and_mechanism": "with the molecule's Al brought to a Si atom bonded to three Si, and its C to a Si atom bonded to three Si, across the bond between those", "bonds_to_form": ["Al73–Si50", "C78–Si53"], "bonds_to_break": ["Al73–C78"], "bonds_free_to_break_or_stay": ["Si50–Si53"]}, "outcome": "No barrier was found along this path. DFT followed it downhill to the reacted state. It starts 0.33 eV below the reactants apart, with the gas's nearest atom 3.4 Å from one of the surface's.", "values": [{"quantity": "barrier from the path's start to its end", "definition": "No saddle was found, in r²SCAN+rVV10. The other methods didn't test that.", "eV": {"r²SCAN+rVV10": 0.0}}, {"quantity": "reaction energy", "definition": "The energy of the path's end less that of the reactants apart. It's negative where the step releases energy. The product is the minimum in which this path ends, and may not be the lowest.", "eV": {"r²SCAN+rVV10": -2.72, "HSE06-D3(BJ)": -2.85, "rev-vdW-DF2": -2.53, "RPBE": -1.69}, "agreement": "The slab's 3 methods with dispersion agree on the sign, and span 0.32 eV, or 12% of r²SCAN+rVV10's value. RPBE, without dispersion, has the same sign as r²SCAN+rVV10.", "zero_point_term_to_add_eV": {"r²SCAN+rVV10": 0.09}}, {"quantity": "reaction energy to the lowest product found", "definition": "The same equation's energy, to the lowest product of a separate search over sites and conformers, which a learned potential proposed and DFT relaxed. No path to that product was calculated. This case's series take this value. Its route or site, before it relaxed: with the molecule's Al brought to a Si atom bonded to three Si, and its C to a Si atom bonded to three Si, across the bond between those. In it Si49 is bonded to Si41, Si48, Si52 and Al73; Si52 is bonded to C78, Si44, Si43 and Si49; Al73 is bonded to C82, C74, Si49 and Si50; C78 is bonded to H81, H80, H79 and Si52.", "eV": {"r²SCAN+rVV10": -2.86, "HSE06-D3(BJ)": -2.89, "rev-vdW-DF2": -2.64, "RPBE": -1.83}, "agreement": "The slab's 3 methods with dispersion agree on the sign, and span 0.25 eV, or 9% of r²SCAN+rVV10's value. RPBE, without dispersion, has the same sign as r²SCAN+rVV10."}], "notes": ["HSE06-D3(BJ)'s exact exchange is on VASP's coarser grid (PRECFOCK = Fast). "], "states": {"about": "All of these are r²SCAN+rVV10's, unless a key names another method. An atom's number is its place in the cell, and a bonded neighbour is any atom within about 1.3 times the sum of the covalent radii, which at a saddle can be a mere contact. Energies count from the surface before the step, with any arriving gas far away. A slab's gap and edges are those of the whole thin slab at its k-points, surface states and underside included, so they aren't the material's own. Those points omit Γ, so they can overstate even the slab's gap, and serve only to compare states. Where a molecule has no bound empty level, its LUMO is a state of its box. The dipole is the whole cell's, and is positive where its positive end is on top. Bader's charges are left out where their basins were doubtful, and on a slab with covalent bonds between like atoms, where their signs can mislead. Hirshfeld's are on another scale, and are usually several times smaller. ", "in_order": [{"state": "the surface before the step", "is": "a minimum", "lengths_Å": {"Si50–Si53": 2.34}, "bonded_neighbours_Å": {"Si50": "Si53 2.34, Si42 2.38, Si41 2.38", "Si53": "Si44 2.33, Si45 2.33, Si50 2.34"}, "hirshfeld_charges_e": {"Si50": -0.08, "Si53": 0.1}, "gap_eV": {"r²SCAN+rVV10": 0.44, "HSE06-D3(BJ)": 0.8}, "band_edges_from_the_vacuum_eV": {"r²SCAN+rVV10": {"highest_filled": -5.35, "lowest_empty": -4.9}, "HSE06-D3(BJ)": {"highest_filled": -5.5, "lowest_empty": -4.7}}, "dipole_e_Å": -0.22}, {"state": "the arriving gas", "is": "a molecule of AlC₃H₉", "lengths_Å": {"Al73–C78": 1.95}, "bonded_neighbours_Å": {"Al73": "C78 1.95, C74 1.95, C82 1.95", "C78": "H79 1.09, H80 1.10, H81 1.10, Al73 1.95"}, "hirshfeld_charges_e": {"Al73": 0.58, "C78": -0.28}, "homo_lumo_gap_eV": {"r²SCAN+rVV10": 5.73, "HSE06-D3(BJ)": 6.39}}, {"state": "the path's start", "is": "no minimum, but the point from which DFT's free relaxation began, as the potential's search placed it", "energy_eV": -0.33, "lengths_Å": {"Al73–Si50": 4.1, "C78–Si53": 3.85, "Al73–C78": 1.96, "Si50–Si53": 2.35}}, {"state": "the path's end", "is": "a minimum", "energy_eV": -2.72, "lengths_Å": {"Al73–Si50": 2.43, "C78–Si53": 1.88, "Al73–C78": 4.58, "Si50–Si53": 2.42}, "bonded_neighbours_Å": {"Si50": "Si42 2.36, Si41 2.39, Si53 2.42, Al73 2.43", "Si53": "C78 1.88, Si44 2.36, Si45 2.37, Si50 2.42", "Al73": "C82 1.95, C74 1.96, Si50 2.43", "C78": "H81 1.09, H80 1.09, H79 1.10, Si53 1.88"}, "hirshfeld_charges_e": {"Si50": -0.05, "Si53": 0.12, "Al73": 0.44, "C78": -0.2}, "gap_eV": {"r²SCAN+rVV10": 0.66, "HSE06-D3(BJ)": 1.02}, "dipole_e_Å": 0.14}]}, "structures": {"about": "Positions in Å of the reacting groups and the atoms that hold them, with the vacuum along +z. The slab is periodic in its plane, so two bonded atoms may be printed a cell apart. The minima and saddles are r²SCAN+rVV10's.", "the path's start": "Si41 4.23 6.79 13.78; Si42 6.79 9.35 13.78; Si44 6.65 4.07 13.77; Si45 9.52 6.93 13.77; Si50 5.89 7.69 15.25; Si53 7.47 6.11 14.52; Al73 6.88 6.49 19.04; C74 7.80 8.19 19.30; H75 8.15 8.27 20.34; H76 7.14 9.05 19.14; H77 8.68 8.32 18.67; C78 7.79 4.97 18.19; H79 8.69 5.24 17.63; H80 7.14 4.38 17.54; H81 8.12 4.29 18.99; C82 5.19 6.14 19.95; H83 5.41 5.66 20.92; H84 4.61 7.04 20.18; H85 4.54 5.45 19.42", "the path's end": "Si41 4.22 6.76 13.70; Si42 6.84 9.40 13.71; Si44 6.68 4.13 13.75; Si45 9.45 6.90 13.75; Si50 6.02 7.62 15.02; Si53 7.70 5.88 14.97; Al73 4.45 7.99 16.84; C74 3.54 9.71 17.01; H75 2.49 9.59 16.73; H76 3.99 10.49 16.38; H77 3.56 10.07 18.04; C78 8.21 5.37 16.71; H79 8.97 4.58 16.66; H80 7.36 4.97 17.27; H81 8.63 6.21 17.26; C82 3.95 6.48 17.97; H83 4.22 6.71 19.01; H84 2.87 6.32 17.96; H85 4.44 5.53 17.71"}, "run_times": ["search for the step's paths with the learned potential PET-MAD and D3(BJ) (85 atoms): 3,030 s on 16 vCPUs (AMD EPYC).", "first guesses at the step's saddles with the learned potential PET-MAD and D3(BJ) (85 atoms): 210 s on 16 vCPUs (Intel Xeon).", "searches for saddles and their ends with a learned potential, and not DFT, 2 runs (85 atoms): 16 to 153 s each on one shared H100.", "relaxations with a learned potential, and not DFT, 2 runs (85 atoms): 52 to 53 s each on one shared H100.", "checks of the proposed structures with the learned potential PET-MAD and D3(BJ), 2 runs (85 atoms): 30 to 85 s each on 8 vCPUs (AMD EPYC).", "r²SCAN+rVV10 relaxation in VASP, with the learned potential PET-MAD choosing the steps, 6 runs (72 to 85 atoms): 634 to 902 s each on 32 vCPUs (AMD EPYC, Intel Xeon).", "r²SCAN+rVV10 single point in VASP, after a rough start in RPBE, 8 runs (72 to 85 atoms): 227 to 2,681 s each on 32 vCPUs (AMD EPYC).", "r²SCAN+rVV10 relaxation of a molecule in VASP, with the learned potential PET-MAD choosing the steps (13 atoms): 1,055 s on 8 vCPUs (AMD EPYC).", "r²SCAN+rVV10 single point of a molecule in VASP, after a rough start in RPBE (13 atoms): 161 s on 8 vCPUs (AMD EPYC).", "r²SCAN+rVV10 search for saddles and their ends in VASP, with the learned potential PET-MAD choosing the steps (85 atoms): 1,816 s on 32 vCPUs (AMD EPYC).", "search for the lowest product with the learned potential PET-MAD and D3(BJ) (85 atoms): 339 s on 16 vCPUs (AMD EPYC).", "rev-vdW-DF2 single point in VASP, after a rough start in RPBE, 3 runs (72 to 85 atoms): 426 to 1,057 s each on 16 vCPUs (AMD EPYC, Intel Xeon).", "RPBE single point in VASP, after a rough start in RPBE, 3 runs (72 to 85 atoms): 347 to 684 s each on 16 vCPUs (AMD EPYC, Intel Xeon).", "HSE06-D3(BJ) single point in VASP, after a rough start in RPBE, 3 runs (72 to 85 atoms): 949 to 1,492 s each on 32 vCPUs (AMD EPYC, Intel Xeon).", "rev-vdW-DF2 single point of a molecule in VASP, after a rough start in RPBE (13 atoms): 67 s on 8 vCPUs (AMD EPYC).", "RPBE single point of a molecule in VASP, after a rough start in RPBE (13 atoms): 40 s on 8 vCPUs (AMD EPYC).", "HSE06-D3(BJ) single point of a molecule in VASP, after a rough start in RPBE (13 atoms): 89 s on 8 vCPUs (AMD EPYC).", "r²SCAN+rVV10 force constants by finite differences in VASP, 2 runs (72 to 85 atoms): 1,862 to 8,023 s each on 32 vCPUs (AMD EPYC, Intel Xeon).", "r²SCAN+rVV10 force constants by finite differences in VASP (13 atoms): 3,906 s on 8 vCPUs (AMD EPYC)."]}